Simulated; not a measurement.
{"molecule": "VOF", "what": "The cross section and rate for the ionisation of fluorooxovanadium by electrons, with its polarisability, in the gas", "formula": "FOV", "about": "Each species is calculated as one molecule in vacuum, in its lowest form found. Molecules are chosen to fill series, and some have never been made.", "series": ["The ions of MOF, in the gas", "The ions of V(O)X, in the gas", "The ions of VOₙF, in the gas", "The ions of VOFₙ, in the gas"], "method": {"structure": "The lowest form found of the neutral, a triplet, from starts that the learned potential OrbMol-v2 proposed. It was relaxed in ωB97X-D3(BJ), in PySCF.", "cross_section": "The binary-encounter-Bethe (BEB) model of Kim and Rudd (Phys. Rev. A 50, 3954), a formula with no fitted constant, on the binding and kinetic energies of Hartree–Fock orbitals from PySCF 2.15.1. Those are in def2-TZVP. The level with the largest share (84%) of the orbital that ωB97X-D3(BJ)'s ion lacks is moved to ωB97M-V's vertical ionisation energy, as is any that lies above that, and the others keep Hartree–Fock's energies, which are often too deep. The rates depend strongly on those levels, so they're rougher than the peak. It's the total over all the ions that a collision gives, but leaves out excitation followed by autoionisation. Orbitals of like energies are listed together. Atoms beyond Ne have that basis uncontracted, and SBKJC core potentials, after Huo and Kim (Chem. Phys. Lett. 319, 576). Ionisation from those cores is left out.", "on_G₀W₀'s_levels": "The same sum, on ωB97X-D3(BJ)'s orbitals in that basis, with their binding energies from PySCF's G₀W₀ (density-fitted, by analytic continuation), and with no level moved. Each estimates a band of the photoelectron spectrum, without spin–orbit coupling, though beyond about 20 eV a real band often breaks up into satellites. Levels that DFT puts deeper than 40 eV only keep DFT's energies, and are marked so. A level's make-up is Löwdin's, in the free atoms' orbitals. Each spin has levels of its own, which only roughly stand for the ion's multiplets.", "dipole_and_polarisability": "ωB97M-V without its VV10 term, in PySCF, with all electrons in x2c-TZVPPall and diffuse functions. The polarisability is the electronic part alone, from the dipole in small static fields."}, "checks_against_measurements": ["On 1 measured peak cross section of a transition metal's compound, BEB on Hartree–Fock's levels is off by 0.30 Å² (2.0%), but that is too few to judge. BEB on G₀W₀'s levels is off by 9.7%.", "The rates, and the cross sections away from the peak, aren't checked.", "On 23 measured first photoelectron bands of transition metals' compounds (mostly closed shells), G₀W₀ is off by a mean of 0.25 eV (2.6%) and at most 0.7 eV, which passes the limit of 5% that was set beforehand. Their deeper levels aren't checked.", "On 16 measured polarisabilities (of hydrides, halides, three metallocenes and OsO4), ωB97M-V is off by a mean of 0.31 Å³ (3.6%), which passes the limit of 6% that was set beforehand, as do its trends. It had no case like this one, so this counts as unchecked."], "doubts": ["Some of these results are doubtful; see the notes after them."], "vertical_ionisation_energy_eV": {"ωB97M-V": 9.53, "PBE0-D3(BJ)": 9.51, "r²SCAN-D4": 9.11, "B2GP-PLYP-D3(BJ)": 9.64, "CCSD(T)": 9.23}, "Hartree–Fock_orbitals_[binding_eV,kinetic_eV,electrons]": [[12.0, 63.4, 2], [12.5, 80.2, 1], [13.5, 61.1, 2], [13.6, 122.0, 2, "moved to the ionisation energy"], [14.0, 75.1, 1], [16.2, 79.7, 4], [17.1, 82.3, 2], [31.4, 83.1, 1], [33.1, 86.4, 1], [40.6, 106.1, 2], [52.4, 74.0, 2], [56.3, 72.0, 1], [58.1, 72.1, 1], [60.2, 74.9, 2], [86.7, 40.7, 1], [91.3, 40.7, 1], [558.3, 794.6, 2], [713.6, 1013.4, 2]], "BEB_cross_section_Å²": {"10 eV": 0.0248, "12 eV": 0.14, "15 eV": 0.607, "20 eV": 1.72, "30 eV": 3.46, "50 eV": 5.12, "70 eV": 5.78, "100 eV": 6.04, "200 eV": 5.4, "500 eV": 3.53, "1000 eV": 2.24}, "its_peak": {"eV": 103, "Å²": 6.04}, "BEB_rate_coefficient_for_Maxwellian_electrons_m³_per_s": {"kT = 2 eV": {"value": 1e-16, "with_the_methods'_highest_and_lowest_ionisation_energies": [9.7e-17, 1.2e-16]}, "kT = 3 eV": {"value": 8.8e-16, "with_the_methods'_highest_and_lowest_ionisation_energies": [8.6e-16, 9.7e-16]}, "kT = 5 eV": {"value": 6.2e-15, "with_the_methods'_highest_and_lowest_ionisation_energies": [6.1e-15, 6.5e-15]}, "kT = 10 eV": {"value": 3.5e-14, "with_the_methods'_highest_and_lowest_ionisation_energies": [3.4e-14, 3.6e-14]}}, "on_G₀W₀'s_levels": {"G₀W₀_levels_[binding_eV,kinetic_eV,electrons,make-up]": [[9.3, 121.0, 2, "93% V 3d"], [12.0, 78.3, 2, "67% O 2p"], [12.3, 68.3, 4, "72% O 2p"], [14.0, 79.7, 4, "84% F 2p"], [14.9, 83.9, 2, "74% F 2p"], [27.6, 86.7, 2, "84% O 2s"], [34.8, 107.5, 2, "93% F 2s"], [46.6, 73.3, 2, "100% V 3p", "DFT's"], [49.8, 72.9, 4, "97% V 3p", "DFT's"], [75.0, 40.3, 1, "98% V 3s", "DFT's"], [77.3, 40.4, 1, "98% V 3s", "DFT's"], [522.4, 793.8, 2, "100% O 1s", "DFT's"], [672.0, 1012.9, 2, "100% F 1s", "DFT's"]], "BEB_cross_section_Å²": {"10 eV": 0.0419, "12 eV": 0.167, "15 eV": 0.822, "20 eV": 2.21, "30 eV": 4.09, "50 eV": 5.89, "70 eV": 6.61, "100 eV": 6.86, "200 eV": 6.09, "500 eV": 3.94, "1000 eV": 2.49}, "its_peak": {"eV": 100, "Å²": 6.86}, "BEB_rate_coefficient_for_Maxwellian_electrons_m³_per_s": {"kT = 2 eV": 1.3e-16, "kT = 3 eV": 1.1e-15, "kT = 5 eV": 7.8e-15, "kT = 10 eV": 4.2e-14}, "agreement": "Its first level, at 9.27 eV, is 3% below ωB97M-V's vertical ionisation energy. Its peak is 14% above that on Hartree–Fock's levels, and its rate at kT = 3 eV is 31% above theirs."}, "in_ωB97M-V": {"dipole_moment_D": 2.81, "mean_polarisability_Å³": 4.55}, "atoms_in_ωB97X-D3(BJ)_Å": "V 0.000 0.000 0.000; O -0.457 -1.485 -0.306; F 1.281 1.172 0.594", "notes_on_the_results": {"doubts": ["In the reference determinant of CCSD(T), VOF⁺ at the neutral's structure is a mixture of spins (⟨S²⟩ is 0.92, against 0.75 for a pure doublet), which makes CCSD(T) and B2GP-PLYP-D3(BJ) less sure."]}, "run_times": ["ωB97X-D3(BJ) relaxations of a neutral species, with its vibrations, and its single points in four functionals and with spin–orbit coupling, and its ions at that structure, its Hartree–Fock orbitals and its dipole in small fields, in PySCF (3 atoms): 496 s on 4 vCPUs (AMD EPYC).", "ωB97X-D3(BJ) single points of a neutral and its cation, with the neutral's Hartree–Fock orbitals and G0W0 levels, in PySCF (3 atoms): 30 s on 4 vCPUs (AMD EPYC)."]}